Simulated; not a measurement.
{"formula": "YFeGe2", "space_group": "Pnma", "property": "Bader charges", "method": {"name": "r²SCAN, with Bader's analysis of the density", "program": "our DFT code", "known_error": "In our tests on over 100 crystals, our DFT code's and VASP's mean charges of an element differed by 0.01 e in the median, and by about 0.3 e at most, in perchlorates, where our DFT code's match a calculation with all the electrons."}, "notes": ["Sites are numbered by element in the order of the structure's list, and are given only where an element's atoms differ by 0.05 e or more.", "A Bader charge is not an oxidation state: in a salt it's usually smaller, and in an alloy it also counts how the atoms share the space.", "Our own script averages the atoms' charges, and gives any maximum of the density on a bond between two like atoms of a non-metal or metalloid to those atoms.", "Electrons between the atoms, as in an electride, count as an atom's unless the density has a maximum there.", "The remaining notes are on the crystal's structure and ground state.", "r²SCAN puts the magnetic metals Cr, Fe and Co too low in energy beside many of their compounds, so one that has been made can seem unstable, most of all where that element is among its competing phases.", "r²SCAN can give a metal moments that are too large, or that the real one lacks, and can choose the wrong order."], "structure": {"cell": {"a": 7.277, "b": 3.914, "c": 10.158}, "sites": [["Y", "4c", 0.1457, 0.25, 0.1342], ["Fe", "4c", 0.4885, 0.25, 0.8955], ["Ge", "4c", 0.1514, 0.25, 0.8106], ["Ge", "4c", 0.219, 0.25, 0.4375]], "relaxed_in": "r²SCAN", "starting_structure": "a calculated one from the Alexandria database"}, "values": {"mean_charges_e": {"Y": 1.65, "Fe": 0.15, "Ge": -0.9}, "charges_of_unlike_sites_e": {"Ge1": -0.93, "Ge2": -0.87}, "mean_basin_volumes_Å3": {"Y": 15.6, "Fe": 14.2, "Ge": 21.3}}, "ground_state": {"method": "r²SCAN", "program": "our DFT code", "energy_above_hull_meV_per_atom": 52, "magnetic_order": "antiferromagnetic"}, "run_times": {"this_property": ["Our DFT code, r²SCAN single point with Bader charges (16 atoms, 320 k-points, spin-polarised): 95 s on 16 vCPUs (Intel Xeon)."]}}